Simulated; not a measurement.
{"reaction": "Hf(SiH3)Cl3 → Hf(SiH3)Cl2 + Cl", "what": "Loss of Cl from trichloro(silyl)hafnium as a radical, in the gas", "ligands": {"SiH3": "silyl"}, "about": "Each species is calculated as one uncharged molecule in vacuum, in its lowest form found, whatever its form in a real solid, liquid or vapour. Molecules are chosen to fill series, and some have never been made.", "series": ["Loss of Cl from M(SiH3)Cl3 as a radical, in the gas", "Loss of X from Hf(SiH3)X3 as a radical, in the gas", "Loss of Cl from HfCl3Z as a radical, in the gas"], "method": {"program": "The DFT code, in Gaussian basis sets, with all electrons and scalar relativity (X2C).", "structures": "Shapes, conformers and spins were searched with the learned potential OrbMol-v2. The lowest few of each spin were then relaxed in PBE0-D3(BJ), which also gave the harmonic vibrations. That used x2c-TZVPPall on C and H, and the energies' basis on other atoms.", "energies": "Single points on those structures, each with a search for lower electronic states, in x2c-TZVPPall (quadruple zeta from K on) with added diffuse functions, and with no counterpoise correction. Open shells are unrestricted, and so is a singlet where that lowers it. Each species has the spin that is lowest in ωB97M-V, which is the main method. ωB97M(2) is a double hybrid. Its second-order term can fail badly for a partly filled d shell, above all in the first row.", "CCSD(T)": "On restricted Hartree–Fock orbitals, in x2c-TZVPPall, plus MP2's change on going to x2c-QZVPPall with added diffuse functions. Hf to Hg instead have cc-pwCVTZ-PP and cc-pwCVQZ-PP, with core potentials. The valence is correlated, with any shells just under it, and the rest is frozen. It isn't extrapolated to a complete basis.", "thermal_terms": "An ideal gas at 1 bar, of rigid rotors with PBE0-D3(BJ)'s unscaled harmonic vibrations. The entropy of modes under about 100 cm⁻¹ is damped by Grimme's formula. Only one conformer counts, so entropies and free energies of floppy molecules are rough. All the methods share these terms, and the spin–orbit shift.", "charges_and_bond_orders": "Intrinsic charges and spin populations come from the DFT code's own form of intrinsic atomic orbitals, and bond orders are Wiberg–Mayer indices in similar orbitals.", "spin_orbit_coupling": "Its shift is that of self-consistent two-component PBE0, in a triple-zeta basis with spin–orbit core potentials on heavy atoms. A light degenerate radical has its first-order lowering instead, and a free F, Cl or Br atom has its hydride's shift plus that lowering (an atom's from the DFT code's built-in PBE atom)."}, "check_against_measurements": "This reaction counts as unchecked, as the check had too few cases like it. On 30 measured transition metals' bond enthalpies (nearly all to F, Cl or methyl, and none of them to Zr or Hf), ωB97M-V is off by a mean of 18 kJ/mol (4.8%), and passes the marks that were set beforehand.", "check_of_the_search": "Of 139 random reactions that were searched again, with 2.5 times the effort and other random starts, 0 of 263 species and 2 of 32 saddles came out over 4 kJ/mol lower. The largest fall in a barrier was 41 kJ/mol (13%). The reaction enthalpies moved by a mean of 0.1 kJ/mol (0.04%). That leaves out 1 whose repeat hadn't ended.", "products_less_reactants": {"enthalpy_at_298_K_kJ_per_mol": {"ωB97M-V": 523.9, "PBE0-D3(BJ)": 520.5, "r²SCAN-D4": 527.3, "ωB97M(2)": 526.9, "CCSD(T)": 523.7}, "agreement": "The 5 values agree on its sign. They span 7 kJ/mol, or 1% of ωB97M-V's.", "its_parts_kJ_per_mol": {"ωB97M-V electronic energy": 531.8, "spin–orbit shift": -5.2, "PBE0-D3(BJ) zero-point energy": -5.2, "heating to 298 K": 2.6}, "PBE0-D3(BJ)_entropy_at_298_K_J_per_mol_K": 149, "ωB97M-V_Gibbs_energy_at_1_bar_kJ_per_mol": {"298 K": 479, "500 K": 449, "700 K": 419}, "D3(BJ)_dispersion's_part_of_PBE0's_value_kJ_per_mol": 7.5}, "the_broken_bond_in_PBE0-D3(BJ)": {"ligand": "Cl", "distances_Å": {"Hf–Cl": 2.3}, "bond_order": 1.1, "relaxed_force_constant_N_per_m": 259, "ligand's_intrinsic_charge_e": -0.3, "ligand's_Bader_charge_e": -0.61, "electronic_energy_to_part_the_unrelaxed_fragments_kJ_per_mol": 546, "their_relaxation_afterwards_kJ_per_mol": {"the rest": -19, "the ligand": 0}}, "ceilings_on_the_rate": {"method": "A rough ceiling, as no path was searched: the equilibrium constant, times the rate at which the two products would rejoin if every collision of hard spheres 5 Å across did so, and at most kT/h. A barrier to rejoining, a change of spin or the need to line up makes the real rate lower, perhaps by powers of ten. It's the forward rate alone, in the high-pressure limit, so a small molecule at a reactor's pressure can be far slower, and a surface far faster. The rates aren't checked against measurements, and an error of 10 kJ/mol changes one 8-fold at 300 °C. The methods share their entropies, whose error can be tenfold too, and isn't in the spread.", "200 °C": {"log10_of_the_rate_per_s": {"ωB97M-V": -40.2, "PBE0-D3(BJ)": -39.8, "r²SCAN-D4": -40.5, "ωB97M(2)": -40.5, "CCSD(T)": -40.2}, "spread_across_methods_in_powers_of_ten": 0.7, "in_ωB97M-V": {"set_by": "the products' parting", "ΔH_kJ_per_mol": 524, "log10_of_the_prefactor_of_exp(−ΔH/RT)_per_s": 17.7}}, "300 °C": {"log10_of_the_rate_per_s": {"ωB97M-V": -30.1, "PBE0-D3(BJ)": -29.8, "r²SCAN-D4": -30.4, "ωB97M(2)": -30.4, "CCSD(T)": -30.1}, "spread_across_methods_in_powers_of_ten": 0.6, "in_ωB97M-V": {"set_by": "the products' parting", "ΔH_kJ_per_mol": 524, "log10_of_the_prefactor_of_exp(−ΔH/RT)_per_s": 17.6}}, "400 °C": {"log10_of_the_rate_per_s": {"ωB97M-V": -23.0, "PBE0-D3(BJ)": -22.8, "r²SCAN-D4": -23.3, "ωB97M(2)": -23.3, "CCSD(T)": -23.0}, "spread_across_methods_in_powers_of_ten": 0.5, "in_ωB97M-V": {"set_by": "the products' parting", "ΔH_kJ_per_mol": 524, "log10_of_the_prefactor_of_exp(−ΔH/RT)_per_s": 17.6}}}, "species": [{"species": "Hf(SiH3)Cl3", "name": "trichloro(silyl)hafnium", "formula": "H3Cl3HfSi", "spin": "singlet", "starts_relaxed": {"by the learned potential": 16, "by DFT, until clearly higher": 4}, "in_PBE0-D3(BJ)": {"bonds_to_the_centre": [{"ligand": "SiH3", "count": 1, "distances_Å": {"Hf–Si": 2.707}, "bond_order": 0.92, "relaxed_force_constant_N_per_m": 120, "ligand's_intrinsic_charge_e": -0.25}, {"ligand": "Cl", "count": 3, "distances_Å": {"Hf–Cl": 2.3}, "bond_order": 1.1, "relaxed_force_constant_N_per_m": 259, "ligand's_intrinsic_charge_e": -0.3}], "angles_degrees": {"Cl–Hf–Cl": [114, 115], "Cl–Hf–Si": [104]}, "centre's_charge_e": {"intrinsic": 1.15, "Bader": 2.19}, "dipole_moment_D": 0.63, "highest_filled_level_eV": -7.77, "orbital_gap_eV": 5.34, "zero_point_energy_kJ_per_mol": 71.6, "entropy_at_298_K_J_per_mol_K": 410, "strongest_harmonic_infrared_bands_[cm⁻¹,km/mol]": [[364, 65], [405, 102], [836, 273], [928, 63], [2192, 150]], "atoms_Å": "Hf 0.000 0.000 0.000; Si -1.849 -1.018 1.694; H -2.903 -1.773 0.956; H -1.228 -1.954 2.675; H -2.527 0.061 2.468; Cl 1.474 1.092 1.388; Cl -1.219 1.385 -1.375; Cl 0.865 -1.859 -1.043"}}, {"species": "Hf(SiH3)Cl2", "name": "dichloro(silyl)hafnium", "formula": "H3Cl2HfSi", "spin": "doublet", "⟨S²⟩_in_ωB97M-V": 0.751, "starts_relaxed": {"by the learned potential": 24, "by DFT, until clearly higher": 5}, "in_PBE0-D3(BJ)": {"bonds_to_the_centre": [{"ligand": "SiH3", "count": 1, "distances_Å": {"Hf–Si": 2.741}, "bond_order": 0.86, "relaxed_force_constant_N_per_m": 105, "ligand's_intrinsic_charge_e": -0.33}, {"ligand": "Cl", "count": 2, "distances_Å": {"Hf–Cl": 2.309}, "bond_order": 1.07, "relaxed_force_constant_N_per_m": 244, "ligand's_intrinsic_charge_e": -0.33}], "angles_degrees": {"Cl–Hf–Cl": [128], "Cl–Hf–Si": [115, 117]}, "centre's_charge_e": {"intrinsic": 0.99, "Bader": 1.74}, "centre's_intrinsic_spin_population": 1.04, "dipole_moment_D": 0.39, "highest_filled_level_eV": -5.98, "orbital_gap_eV": 3.24, "zero_point_energy_kJ_per_mol": 66.4, "entropy_at_298_K_J_per_mol_K": 395, "strongest_harmonic_infrared_bands_[cm⁻¹,km/mol]": [[399, 56], [834, 247], [928, 55], [2173, 115], [2185, 79]], "atoms_Å": "Hf 0.000 0.000 0.000; Si 2.021 -1.758 -0.583; H 1.534 -3.133 -0.897; H 2.813 -1.296 -1.762; H 2.979 -1.885 0.556; Cl -2.148 -0.846 0.019; Cl 0.681 2.166 0.416"}}, {"species": "Cl", "name": "chlorine atom", "formula": "Cl", "smiles": "[Cl]", "spin": "doublet", "⟨S²⟩_in_ωB97M-V": 0.752}], "run_times": ["search over shapes, conformers and spins, with the learned potential OrbMol-v2, 2 runs (7 to 8 atoms): 24 to 30 s each on 4 vCPUs (AMD EPYC).", "PBE0-D3(BJ) relaxations and vibrations, in the DFT code, 3 runs (1 to 8 atoms): 5 to 1,527 s each on 4 vCPUs (AMD EPYC, Intel Xeon).", "single points in four functionals, with PBE0's charges and bond orders, in the DFT code, 3 runs (1 to 8 atoms): 7 to 232 s each on 4 vCPUs (AMD EPYC, Intel Xeon).", "PBE0 single points without and with spin–orbit coupling, in the DFT code, 3 runs (2 to 8 atoms): 3 to 43 s each on 4 vCPUs (AMD EPYC).", "CCSD(T) in a triple-zeta basis, and MP2 in a quadruple-zeta one, in the DFT code, 2 runs (7 to 8 atoms): 74 to 182 s each on 16 vCPUs (AMD EPYC).", "CCSD(T) in a triple-zeta basis, and MP2 in a quadruple-zeta one, in the DFT code (1 atoms): 4 s on 4 vCPUs (AMD EPYC).", "PBE0-D3(BJ) single points of the two unrelaxed fragments, in the DFT code (7 atoms): 29 s on 4 vCPUs (AMD EPYC)."]}